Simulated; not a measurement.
{"reaction": "BMe2Br → BMeBr + Me", "what": "Loss of Me from bromodimethylborane as a radical, in the gas", "ligands": {"Me": "methyl"}, "about": "Each species is calculated as one uncharged molecule in vacuum, in its lowest form found, whatever its form in a real solid, liquid or vapour. Molecules are chosen to fill series, and some have never been made.", "series": ["Loss of Me from MMe2Br as a radical, in the gas", "Loss of X from BBrX2 as a radical, in the gas", "Loss of Me from BMe2Z as a radical, in the gas"], "method": {"program": "The DFT code, in Gaussian basis sets, with all electrons and scalar relativity (X2C).", "structures": "Shapes, conformers and spins were searched with the learned potential OrbMol-v2. The lowest few of each spin were then relaxed in PBE0-D3(BJ), which also gave the harmonic vibrations. That used x2c-TZVPPall on C and H, and the energies' basis on other atoms.", "energies": "Single points on those structures, each with a search for lower electronic states, in x2c-TZVPPall (quadruple zeta from K on) with added diffuse functions, and with no counterpoise correction. Open shells are unrestricted, and so is a singlet where that lowers it. Each species has the spin that is lowest in ωB97M-V, which is the main method. ωB97M(2) is a double hybrid.", "CCSD(T)": "On restricted Hartree–Fock orbitals, in x2c-TZVPPall, plus MP2's change on going to x2c-QZVPPall with added diffuse functions. Hf to Hg instead have cc-pwCVTZ-PP and cc-pwCVQZ-PP, with core potentials. The valence is correlated, with any shells just under it, and the rest is frozen. It isn't extrapolated to a complete basis.", "thermal_terms": "An ideal gas at 1 bar, of rigid rotors with PBE0-D3(BJ)'s unscaled harmonic vibrations. The entropy of modes under about 100 cm⁻¹ is damped by Grimme's formula. Only one conformer counts, so entropies and free energies of floppy molecules are rough. All the methods share these terms, and the spin–orbit shift.", "charges_and_bond_orders": "Intrinsic charges and spin populations come from the DFT code's own form of intrinsic atomic orbitals, and bond orders are Wiberg–Mayer indices in similar orbitals.", "spin_orbit_coupling": "Only degenerate radicals' first-order lowering is counted, from their PBE0 orbitals, or for a free atom from the DFT code's built-in PBE atom."}, "check_against_measurements": "This reaction counts as unchecked, as the check had too few cases like it. On 36 measured main-group bond enthalpies (nearly all to H, halogens or alkyls, and none of them to Ga or In), ωB97M-V is off by a mean of 10 kJ/mol (3.1%), and passes the marks that were set beforehand.", "check_of_the_search": "Of 139 random reactions that were searched again, with 2.5 times the effort and other random starts, 0 of 263 species and 2 of 32 saddles came out over 4 kJ/mol lower. The largest fall in a barrier was 41 kJ/mol (13%). The reaction enthalpies moved by a mean of 0.1 kJ/mol (0.04%). That leaves out 1 whose repeat hadn't ended.", "products_less_reactants": {"enthalpy_at_298_K_kJ_per_mol": {"ωB97M-V": 446.7, "PBE0-D3(BJ)": 427.3, "r²SCAN-D4": 404.9, "ωB97M(2)": 443.7, "CCSD(T)": 433.4}, "agreement": "The 5 values agree on its sign. They span 42 kJ/mol, or 9% of ωB97M-V's.", "its_parts_kJ_per_mol": {"ωB97M-V electronic energy": 464.5, "spin–orbit shift": 0.0, "PBE0-D3(BJ) zero-point energy": -23.6, "heating to 298 K": 5.7}, "PBE0-D3(BJ)_entropy_at_298_K_J_per_mol_K": 165, "ωB97M-V_Gibbs_energy_at_1_bar_kJ_per_mol": {"298 K": 397, "500 K": 363, "700 K": 329}, "D3(BJ)_dispersion's_part_of_PBE0's_value_kJ_per_mol": 6.1}, "the_broken_bond_in_PBE0-D3(BJ)": {"ligand": "Me", "distances_Å": {"B–C": 1.555}, "bond_order": 1.05, "relaxed_force_constant_N_per_m": 384, "ligand's_intrinsic_charge_e": -0.1, "ligand's_Bader_charge_e": -0.65, "electronic_energy_to_part_the_unrelaxed_fragments_kJ_per_mol": 489, "their_relaxation_afterwards_kJ_per_mol": {"the rest": -6, "the ligand": -38}}, "ceilings_on_the_rate": {"method": "A rough ceiling, as no path was searched: the equilibrium constant, times the rate at which the two products would rejoin if every collision of hard spheres 5 Å across did so, and at most kT/h. A barrier to rejoining, a change of spin or the need to line up makes the real rate lower, perhaps by powers of ten. It's the forward rate alone, in the high-pressure limit, so a small molecule at a reactor's pressure can be far slower, and a surface far faster. The rates aren't checked against measurements, and an error of 10 kJ/mol changes one 8-fold at 300 °C. The methods share their entropies, whose error can be tenfold too, and isn't in the spread.", "200 °C": {"log10_of_the_rate_per_s": {"ωB97M-V": -30.6, "PBE0-D3(BJ)": -28.5, "r²SCAN-D4": -26.0, "ωB97M(2)": -30.3, "CCSD(T)": -29.1}, "spread_across_methods_in_powers_of_ten": 4.6, "in_ωB97M-V": {"set_by": "the products' parting", "ΔH_kJ_per_mol": 447, "log10_of_the_prefactor_of_exp(−ΔH/RT)_per_s": 18.8}}, "300 °C": {"log10_of_the_rate_per_s": {"ωB97M-V": -22.0, "PBE0-D3(BJ)": -20.2, "r²SCAN-D4": -18.2, "ωB97M(2)": -21.7, "CCSD(T)": -20.8}, "spread_across_methods_in_powers_of_ten": 3.8, "in_ωB97M-V": {"set_by": "the products' parting", "ΔH_kJ_per_mol": 447, "log10_of_the_prefactor_of_exp(−ΔH/RT)_per_s": 18.8}}, "400 °C": {"log10_of_the_rate_per_s": {"ωB97M-V": -16.0, "PBE0-D3(BJ)": -14.5, "r²SCAN-D4": -12.7, "ωB97M(2)": -15.7, "CCSD(T)": -14.9}, "spread_across_methods_in_powers_of_ten": 3.2, "in_ωB97M-V": {"set_by": "the products' parting", "ΔH_kJ_per_mol": 447, "log10_of_the_prefactor_of_exp(−ΔH/RT)_per_s": 18.7}}}, "species": [{"species": "BMe2Br", "name": "bromodimethylborane", "formula": "C2H6BBr", "spin": "singlet", "starts_relaxed": {"by the learned potential": 16, "by DFT, until clearly higher": 1}, "in_PBE0-D3(BJ)": {"bonds_to_the_centre": [{"ligand": "Me", "count": 2, "distances_Å": {"B–C": 1.555}, "bond_order": 1.05, "relaxed_force_constant_N_per_m": 384, "ligand's_intrinsic_charge_e": -0.1}, {"ligand": "Br", "count": 1, "distances_Å": {"B–Br": 1.935}, "bond_order": 1.2, "relaxed_force_constant_N_per_m": 245, "ligand's_intrinsic_charge_e": -0.09}], "angles_degrees": {"Br–B–C": [118], "C–B–C": [124]}, "centre's_charge_e": {"intrinsic": 0.3, "Bader": 1.93}, "dipole_moment_D": 1.79, "highest_filled_level_eV": -7.84, "orbital_gap_eV": 6.95, "zero_point_energy_kJ_per_mol": 203.6, "entropy_at_298_K_J_per_mol_K": 332, "strongest_harmonic_infrared_bands_[cm⁻¹,km/mol]": [[501, 26], [1073, 215], [1171, 32], [1320, 34], [1340, 132]], "atoms_Å": "B 0.000 0.000 0.000; C 1.122 -0.682 -0.832; H 2.015 -0.071 -0.966; H 0.710 -0.859 -1.835; H 1.397 -1.662 -0.436; C -1.047 -0.766 0.857; H -0.616 -0.875 1.862; H -1.995 -0.243 0.979; H -1.224 -1.779 0.489; Br -0.099 1.932 -0.034"}}, {"species": "BMeBr", "name": "bromo(methyl)boron", "formula": "CH3BBr", "spin": "doublet", "⟨S²⟩_in_ωB97M-V": 0.752, "starts_relaxed": {"by the learned potential": 24, "by DFT, until clearly higher": 3}, "in_PBE0-D3(BJ)": {"bonds_to_the_centre": [{"ligand": "Me", "count": 1, "distances_Å": {"B–C": 1.541}, "bond_order": 1.1, "relaxed_force_constant_N_per_m": 388, "ligand's_intrinsic_charge_e": -0.1}, {"ligand": "Br", "count": 1, "distances_Å": {"B–Br": 1.887}, "bond_order": 1.39, "relaxed_force_constant_N_per_m": 282, "ligand's_intrinsic_charge_e": 0.01}], "angles_degrees": {"Br–B–C": [126]}, "centre's_charge_e": {"intrinsic": 0.09, "Bader": 1.27}, "centre's_intrinsic_spin_population": 0.89, "dipole_moment_D": 1.42, "highest_filled_level_eV": -5.71, "orbital_gap_eV": 4.1, "zero_point_energy_kJ_per_mol": 101.8, "entropy_at_298_K_J_per_mol_K": 302, "strongest_harmonic_infrared_bands_[cm⁻¹,km/mol]": [[588, 31], [916, 23], [1076, 128], [1309, 61], [1442, 11]], "atoms_Å": "B 0.000 0.000 0.000; C 0.423 -0.098 -1.479; H -0.270 0.402 -2.162; H 1.389 0.420 -1.561; H 0.591 -1.125 -1.804; Br -0.997 1.396 0.786"}}, {"species": "Me", "name": "methyl radical", "formula": "CH3", "smiles": "[CH3]", "spin": "doublet", "⟨S²⟩_in_ωB97M-V": 0.753}], "run_times": ["search over shapes, conformers and spins, with the learned potential OrbMol-v2, 3 runs (4 to 10 atoms): 14 to 24 s each on 4 vCPUs (AMD EPYC).", "PBE0-D3(BJ) relaxations and vibrations, in the DFT code, 3 runs (4 to 10 atoms): 14 to 133 s each on 4 vCPUs (AMD EPYC, Intel Xeon).", "single points in four functionals, with PBE0's charges and bond orders, in the DFT code, 3 runs (4 to 10 atoms): 15 to 73 s each on 4 vCPUs (AMD EPYC).", "CCSD(T) in a triple-zeta basis, and MP2 in a quadruple-zeta one, in the DFT code, 2 runs (6 to 10 atoms): 42 to 48 s each on 8 vCPUs (AMD EPYC).", "CCSD(T) in a triple-zeta basis, and MP2 in a quadruple-zeta one, in the DFT code (4 atoms): 4 s on 4 vCPUs (AMD EPYC).", "PBE0-D3(BJ) single points of the two unrelaxed fragments, in the DFT code (6 atoms): 7 s on 4 vCPUs (AMD EPYC)."]}